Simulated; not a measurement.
{"formula": "NaAg2TcBr8", "space_group": "P2/m", "property": "magnetic ground state among collinear orders", "method": {"name": "r²SCAN+rVV10", "program": "dft", "known_error": "On oxides and halides that come out as metals without a U in our tests, it told rightly whether a magnet has a net moment or is an antiferromagnet in 25 of 44, and gave moments to 32 of 38 that have no magnetic order. Its competing phases and elements may have used any of our builds. Put on one zero, their energies agreed within 0.13 meV per atom in nine of ten, but about one magnetic run in fifty ended in another state."}, "notes": ["The moments are spins alone, and a site's is that within a sphere whose radius is about 0.4 of its atom's shortest bond. That holds only a third to three quarters of a 4d or 5d ion's spin.", "A label such as Br1 counts that element's sites, in the structure's order.", "Without a U, r²SCAN+rVV10 can turn an insulating oxide or halide with moments into a metal.", "r²SCAN+rVV10 can give a metal moments that are too large, or that the real one lacks, and can choose the wrong order."], "caution": "Some of these results are doubtful; see the notes after them.", "structure": {"cell": {"a": 6.857, "b": 7.956, "c": 6.59, "beta": 114.29}, "sites": [["Na", "1a", 0, 0, 0], ["Ag", "2j", 0.5, 0.2279, 0], ["Tc", "1b", 0, 0.5, 0], ["Br", "2m", 0.2436, 0, 0.7277], ["Br", "2n", 0.2301, 0.5, 0.781], ["Br", "4o", 0.237, 0.2812, 0.2596]], "relaxed_in": "r²SCAN+rVV10", "starting_structure": "a calculated one from the Alexandria database"}, "values": {"magnetic_order": "antiferromagnetic", "kind_of_order_is_decided_in_this_method": true, "net_moment_μB_per_formula_unit": 0.0, "site_moments_μB": {"Ag": [0.09, -0.09], "Tc": [2.13, -2.13], "Br1": [0.08, -0.08], "Br3": [0.04, -0.04]}, "list_of_orders": [{"order": "the ground state's order (spins opposed in all of the Tc–Tc pairs at 6.55 Å, none at 6.88 Å and none at 7.98 Å)", "energy_meV_per_magnetic_atom": -4.3}, {"order": "parallel spins", "energy_meV_per_magnetic_atom": 0}, {"order": "spins opposed in all of the Tc–Tc pairs at 6.55 Å, none at 6.88 Å and all at 7.98 Å", "energy_meV_per_magnetic_atom": 3.2}, {"order": "spins opposed in half of the Tc–Tc pairs at 6.55 Å, half at 6.88 Å and none at 7.98 Å", "energy_meV_per_magnetic_atom": 6.1}]}, "ground_state": {"method": "r²SCAN+rVV10", "program": "dft", "energy_above_hull_meV_per_atom": 11}, "notes_on_the_results": {"notes": ["By their coarse meshes of k-points, the list's energies can be several meV off.", "Spins are opposed in all of the Tc–Tc pairs at 6.59 Å and in none at 6.86 Å. The spins form alternating (001) layers, 6.0 Å apart. With its spins parallel, the net moment is 2.01 μB per formula unit, which counts the spin outside the spheres too.", "This is the lowest state found from 19 collinear starts. The list's distances and energies, per Tc, are from rougher runs with fewer k-points, on the structure relaxed from parallel spins. With the two compared states relaxed and with the full k-points, this state lies 13.1 meV per Tc below parallel spins. The list leaves out further states, from +6.8 up.", "The ground state's Fermi level lies about 0.2 eV below a gap of about 0.7 eV, with 2 holes between them for every 24 atoms."]}}